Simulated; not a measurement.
{"formula": "Ba2SrTi3O9", "space_group": "Cmm2", "property": "large polarons", "method": {"name": "r²SCAN, by Fröhlich's model and Feynman's solution of it, from the band masses, the Born charges and the vibrations at Γ", "program": "dft", "known_error": "In our tests on six simple semiconductors and halides, the electrons' coupling lay within 20% of the value that follows from measurements in five (listed by Devreese, arXiv:cond-mat/0004497) and was half of it in CuCl (whose measured phonon we took from memory), and holes, edges of d or f bands and compounds of Pb, Bi or Po weren't tested."}, "notes": ["Masses are in electron masses, at the polar phonons' energy from each band edge, and α is the Fröhlich coupling. The model leaves out short-range forces, which can trap a carrier whatever its α.", "Here k is in the reciprocal vectors of the cell that is given.", "The remaining notes are on the crystal's structure and ground state.", "The gap in r²SCAN is typically 20 to 30% too narrow, by our tests."], "caution": "Some of these results are doubtful; see the notes after them.", "structure": {"cell": {"a": 5.593, "b": 16.755, "c": 4.038}, "sites": [["Ba", "4e", 0, 0.333, 0], ["Sr", "2a", 0, 0, 0.0118], ["Ti", "2b", 0, 0.5, 0.5161], ["Ti", "4e", 0, 0.1647, 0.5159], ["O", "2b", 0, 0.5, 0.971], ["O", "4c", 0.25, 0.25, 0.4844], ["O", "4e", 0, 0.1629, 0.9717], ["O", "8f", 0.2469, 0.0817, 0.4788]], "relaxed_in": "r²SCAN", "starting_structure": "a calculated one from the Materials Project"}, "values": {"electron_frohlich_coupling": null, "electron_polaron_binding_meV": null, "electron_polaron_mass_m_e": null, "hole_frohlich_coupling": null, "hole_polaron_binding_meV": null, "hole_polaron_mass_m_e": null, "mean_longitudinal_polar_phonon_meV": null}, "ground_state": {"method": "r²SCAN", "program": "dft", "energy_above_hull_meV_per_atom": 6, "magnetic_order": "none"}, "notes_on_the_results": {"notes": ["A vibration at Γ is imaginary, at 112i cm⁻¹, so the crystal would distort. That vibration's kinetic energy is 57% O and 42% Ti.", "ε∞ is 5.50. What follows is for the undistorted crystal, and leaves out any vibration that stays imaginary with the long wave's own field. By the others, 1/ε∞ − 1/ε₀, as a mean over directions, is 0.196. The longitudinal polar modes that screen most lie between 29 and 92 meV. One mean stands for them only roughly. Of all this, only ε∞ counts as a value.", "Electrons, at Γ: the conductivity mass is 0.68, and α uses ⟨√m⟩² = 0.86. Summed over the polar modes, α is 3.11, and with a mean phonon of 58 meV the length √(ħ/2mω) is 8.8 Å. The polaron is bound by 188 meV, and its mass is 1.7. With the band's anisotropy, the coupling is taken to add to the polaron's mass as α = 3.88 would in a round band. By direction and band, the masses run from about 0.46 to 6.5 or more, so one mass stands for them only roughly. None of these numbers for the electrons counts as a value, since the crystal would distort.", "Holes, at the zone-boundary point k = (0, 1, 0.5): the conductivity mass is 1.4, and α uses ⟨√m⟩² = 1.7. Summed over the polar modes, α is 4.45, and with a mean phonon of 57 meV the length √(ħ/2mω) is 6.2 Å. The polaron is bound by 271 meV, and its mass is 8.9. With the band's anisotropy, the coupling is taken to add to the polaron's mass as α = 5.94 would in a round band. By direction and band, the masses run from about 0.85 to 17 or more, so one mass stands for them only roughly. The polaron's mass is unsure, since at so strong a coupling it rises steeply with any error in α, and the carrier may trap itself. None of these numbers for the holes counts as a value, since the crystal would distort."]}, "run_times": {"this_property": ["r²SCAN DFPT Γ-point phonons, permittivity and Born charges with their ground state (15 atoms, 80 k-points, further k-points of its own for the field's response): 1.8 min on 16 vCPUs (Intel Xeon).", "r²SCAN single point with band energies, 8 runs (15 atoms, 48 k-points): from 15 s (bands at 5 k-points) to 56 s (bands at 56 k-points) on 4 vCPUs (Intel Xeon), summing to 3.2 min.", "Together these used 42 vCPU-minutes."]}}